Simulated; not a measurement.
{"formula": "InGa4S7", "space_group": "Pmn2_1", "property": "electric field gradients and quadrupole couplings", "method": {"name": "r²SCAN+rVV10", "program": "dft", "known_error": "In our tests on 74 crystals, none a known magnet or with a U, 83 quadrupole couplings lay typically 10% from the measured ones, but small ones can be far off, and in four salts with nearly degenerate d orbitals Fe's Mössbauer splittings were mostly 1.6 to 3 times too large."}, "notes": ["The gradients are for atoms at rest. Vzz is the tensor's principal value of largest size. A coupling is the size of eQVzz/h, for the isotope's tabulated quadrupole moment Q (Stone, IAEA, INDC(NDS)-0833, 2021). A site's number counts its element's sites in the structure's order.", "Spin–orbit coupling is left out, which can move the gradients at and beside In. In our tests it moved some heavy elements' by next to nothing, and Bi's in Bi₂Se₃ by over half.", "The gradients are those of the magnetic state, whose order, uneven filling of the orbitals or slight distortion can give a site a gradient or an asymmetry that the structure's symmetry forbids. Where it makes a site's atoms differ, the largest is given. An NQR line leaves out the hyperfine field of that order, which would split it.", "The remaining notes are on the crystal's structure and ground state.", "r²SCAN+rVV10 can choose the wrong magnetic order, or give one to a crystal that really has none."], "caution": "Some of these results are doubtful; see the notes after them.", "values": {"sites": {"In": {"Vzz_1e21_V_per_m2": 2.99, "asymmetry": 1.0, "isotope": "115In", "quadrupole_coupling_size_MHz": 55.7, "highest_NQR_line_MHz": 8.49}, "Ga1": {"Vzz_1e21_V_per_m2": -5.37, "asymmetry": 0.09, "Vzz_axis": "towards a neighbouring S", "isotope": "69Ga", "quadrupole_coupling_size_MHz": 22.2, "highest_NQR_line_MHz": 11.1}, "Ga2": {"Vzz_1e21_V_per_m2": -6.2, "asymmetry": 0.35, "Vzz_axis": "towards a neighbouring S", "isotope": "69Ga", "quadrupole_coupling_size_MHz": 25.6, "highest_NQR_line_MHz": 13.1}, "S1": {"Vzz_1e21_V_per_m2": -9.35, "asymmetry": 0.25, "isotope": "33S", "quadrupole_coupling_size_MHz": 15.7, "highest_NQR_line_MHz": 7.92}, "S2": {"Vzz_1e21_V_per_m2": -14.2, "asymmetry": 0.51, "isotope": "33S", "quadrupole_coupling_size_MHz": 23.9, "highest_NQR_line_MHz": 12.4}, "S3": {"Vzz_1e21_V_per_m2": -7.29, "asymmetry": 0.41, "isotope": "33S", "quadrupole_coupling_size_MHz": 12.2, "highest_NQR_line_MHz": 6.28}, "S4": {"Vzz_1e21_V_per_m2": -9.21, "asymmetry": 0.04, "isotope": "33S", "quadrupole_coupling_size_MHz": 15.5, "highest_NQR_line_MHz": 7.73}}}, "structure": {"cell": {"a": 14.892, "b": 6.299, "c": 5.989}, "sites": [["In", "2a", 0, 0.0518, 0], ["Ga", "4b", 0.1234, 0.3447, 0.4802], ["Ga", "4b", 0.2442, 0.8215, 0.4873], ["S", "2a", 0, 0.1445, 0.5688], ["S", "4b", 0.1179, 0.6756, 0.6042], ["S", "4b", 0.1236, 0.3301, 0.0949], ["S", "4b", 0.2522, 0.1721, 0.5986]], "relaxed_in": "r²SCAN+rVV10", "starting_structure": "a calculated one from the Alexandria database"}, "ground_state": {"method": "r²SCAN+rVV10", "program": "dft", "energy_above_hull_meV_per_atom": 83, "magnetic_order": "antiferromagnetic"}, "notes_on_the_results": {"notes": ["By Löwdin's projections, Ga1's p orbital along the axis of Vzz holds 0.58 electrons, and the two across it 0.54 each on average; Ga2's p orbital along the axis of Vzz holds 0.59 electrons, and the two across it 0.54 each on average. These counts move charge from anions to cations, so they compare only between sites with like neighbours, and to about 0.03 electron. In our tests an imbalance of under 0.2 electron followed the gradient poorly.", "Where the asymmetry is near 1, Vzz's sign and axis say little.", "The remaining notes are on the crystal's structure and ground state.", "Where a spin is spread over several atoms, as here, the gap in r²SCAN+rVV10 was typically about half of HSE06's in our tests."]}, "run_times": {"this_property": ["r²SCAN+rVV10 single point with electric field gradients (48 atoms, 40 k-points, spin-polarised): 2.5 min on 16 vCPUs (AMD EPYC).", "r²SCAN+rVV10 single point (48 atoms, 40 k-points, spin-polarised): 3.6 min on 16 vCPUs (AMD EPYC).", "Together these used 98 vCPU-minutes."]}}